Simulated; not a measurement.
{"formula": "EuMoO4F", "space_group": "P2_1/c", "property": "relaxed structure and formation energy", "method": {"name": "r²SCAN", "program": "dft", "known_error": "On oxides and halides in our tests, it missed measured formation enthalpies by 0.07 eV per atom and volumes by 1% on average. Its competing phases and elements may have used one too. Put on one zero, their energies agreed within 0.13 meV per atom in nine of ten, but about one magnetic run in fifty ended in another state."}, "notes": ["A learned potential took the relaxation's first steps, and DFT finished it. No distortion of lower symmetry was looked for, except any that an order of spins or orbitals brings, so the crystal may be unstable against one.", "The hull is built from a list of measured and predicted phases of these elements, in the same method. Most of those were relaxed by a learned potential and then loosely by DFT, which in a few left the potential's cell as it was.", "In our tests the cohesive energies of 22 transition metals missed by 0.4 eV per atom on average, and a compound carries its elements' errors in proportion.", "A label such as O1 counts that element's sites, in the structure's order.", "Our list of phases has no other structure of this formula, so none was compared.", "r²SCAN puts Eu's filled 4f levels too high, which narrows the gap of a compound of divalent Eu or closes it, and its volume can be 5% too small. It also binds trivalent Eu too weakly, by about 0.6 eV for each Eu atom beyond its usual error, in our test against measurement.", "Beside the open 4f shell of trivalent Ce, Eu or Yb, the gap in r²SCAN usually opens at the 4f levels, and was 4 to 8 times too narrow in our tests on five oxides.", "r²SCAN can choose the wrong magnetic order, or give one to a crystal that really has none."], "caution": "Some of these results are doubtful; see the notes after them.", "values": {"formation_energy_eV_per_atom": -2.807, "energy_above_hull_meV_per_atom": 0, "cohesive_energy_eV_per_atom": 5.67, "band_gap_eV": 0.78, "gap_is_direct": true, "least_direct_gap_eV": 0.78, "density_g_per_cm3": 5.38, "volume_Å3_per_atom": 14.59, "magnetic_order": "ferromagnetic", "kind_of_order_is_decided_in_this_method": false, "net_moment_μB_per_formula_unit": 6.0, "dimensions_of_bonding": 3, "is_polar": false, "nearest_neighbours_Å": {"Mo–O": 1.73, "Eu–F": 2.26}, "neighbours": {"Eu": "2 F at 2.26 and 2.33 Å and 6 O at 2.34 to 2.47 Å", "Mo": "4 O (1 at 1.73, 1 at 1.75 and 2 at 1.81 Å) and 1 F at 2.63 Å [MoO₄ tetrahedron, angles 106 to 114°]", "O1 and O4": "1 Mo at 1.81 Å and 2 Eu at 2.41 to 2.47 Å", "O2 and O3": "1 Mo at 1.73 to 1.75 Å and 1 Eu at 2.34 to 2.41 Å", "F": "2 Eu at 2.26 and 2.33 Å (111° apart) and 1 Mo at 2.63 Å"}, "shortest_distances_of_other_pairs_Å": {"Eu–Mo": 3.67, "Eu–Eu": 3.79, "Mo–Mo": 3.9}, "lowest_mixture_of_other_formulas": [{"formula": "Eu2Mo3O12", "space_group": "C2/c", "share_of_atoms": 0.809, "formation_energy_eV_per_atom": -2.518, "structure_is_from": "the Materials Project"}, {"formula": "EuF3", "space_group": "P6_3cm", "share_of_atoms": 0.191, "formation_energy_eV_per_atom": -3.995, "structure_is_by_analogy": true}], "energy_above_that_mixture_meV_per_atom": -8}, "structure": {"cell": {"a": 5.287, "b": 12.452, "c": 6.737, "beta": 112.89}, "sites": [["Eu", "4e", 0.1373, 0.0541, 0.2982], ["Mo", "4e", 0.424, 0.1423, 0.8699], ["O", "4e", 0.2039, 0.0636, 0.9638], ["O", "4e", 0.2673, 0.6558, 0.411], ["O", "4e", 0.3047, 0.2275, 0.2896], ["O", "4e", 0.4969, 0.071, 0.6648], ["F", "4e", 0.0387, 0.5985, 0.9554]], "relaxed_in": "r²SCAN", "before_relaxation": {"source": "a calculated one from the Materials Project", "space_group": "P2_1/c", "cell": {"a": 5.295, "b": 12.46, "c": 6.739, "beta": 113.07}, "sites": [["Eu", "4e", 0.1371, 0.0544, 0.2977], ["Mo", "4e", 0.4231, 0.1422, 0.8691], ["O", "4e", 0.2053, 0.0632, 0.9647], ["O", "4e", 0.2693, 0.6564, 0.411], ["O", "4e", 0.3041, 0.2279, 0.2885], ["O", "4e", 0.4981, 0.0714, 0.665], ["F", "4e", 0.0349, 0.5989, 0.9526]]}}, "notes_on_the_results": {"notes": ["The lowest orders that were compared lie within 1 meV per magnetic atom of each other, so in this method the crystal would order only below about 10 K, if at all, unless other pairs of spins couple more strongly.", "The formation energy is relative to distorted bcc Eu (antiferromagnetic in r²SCAN), bcc Mo, O₂ molecules and F₂ molecules.", "The EuF₃ in the mixture lies 3 meV per atom below a measured form, which is in space group Pnma (COD 1532444).", "The relaxed crystal is itself among the listed phases, one from the Materials Project, and the Materials Project or the COD lists a sample in its space group.", "Its Eu has a moment of about 6 μB, which marks it as trivalent, or nearly so. The real trivalent ion has no moment in its ground state, since its orbital moment, which is left out here, cancels its spin. r²SCAN also puts its one empty majority-spin 4f level at or just above the Fermi level, which closes any real gap or makes it far too narrow.", "The magnetic order is undecided, since the lowest states are too close to rank with confidence.", "The gap depends on the order: in r²SCAN and on the same k-points, another state, with opposed spins and no net moment, has a gap that is 0.09 eV wider.", "The band gap is direct, at a point near k = (0.02, 0, 0.44). Both edges of the gap belong to the majority spin. Here k is in the reciprocal axes of the conventional cell."]}, "run_times": {"relaxation_and_ground_state": ["The learned potential PET-OMat, first guess at the structure, which DFT may not use (28 atoms): 9 s on 4 vCPUs (AMD EPYC).", "r²SCAN single point, 22 runs (spin-polarised): from 12 s (28 atoms, 24 k-points) to 82 s (28 atoms, 96 k-points) on 16 vCPUs (AMD EPYC), summing to 12 min.", "r²SCAN relaxation (28 atoms, 48 k-points, spin-polarised, 6 steps): 41 s on 16 vCPUs (AMD EPYC).", "r²SCAN single point with band energies, 3 runs (28 atoms, 96 k-points, spin-polarised): from 35 s (bands at 10 k-points) to 67 s (bands at 127 k-points) on 16 vCPUs (AMD EPYC), summing to 2.4 min.", "Together these used 4.2 vCPU-hours."]}}